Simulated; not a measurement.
{"formula": "NbO2", "space_group": "P2_1/c", "property": "point defect", "of": {"defect": "Nb vacancy"}, "method": {"name": "r²SCAN supercell at one k-point, searched from several starting structures in PBEsol, relaxed in VASP, given its energies by single points in our DFT code, corrected for its size, and set against HSE06's band edges", "program": "VASP 6.6.1 for the supercells' structures, with our DFT code for their energies, our DFT code for the band edges and the permittivity, and pydefect 0.10.1 for the correction", "known_error": "This sort of defect wasn't checked systematically, but donors' levels deeper than 0.1 eV were 0.4 eV from measured ones on average, and anion vacancies' 0.6 eV; formation energies were 0.5 eV off for Schottky and Frenkel pairs, nearly all in halides, and a like calculation of neutral oxygen vacancies was 0.8 eV off. All those tests but the oxygen vacancies' had VASP's energies for the supercells, and not our DFT code's. The cells weren't relaxed again in our DFT code, which would usually change the energies only slightly."}, "notes": ["Charges from +3 to −1 were calculated, in a supercell of 72 atoms whose images lie 9.7 Å apart. There, at one mean-value k-point, away from Γ, VASP relaxed 14 defect structures with PBEsol, and then, with r²SCAN, the best at each charge that the defect held. A relaxation stops, often at its first step in the second functional, once it is predicted to gain under 4 meV more in the first or 8 meV in the second, and that gain is counted. One that runs out of steps may have up to 50 meV left. The size correction (after Kumagai and Oba) uses a static permittivity of 20 to 34 by axis.", "O₂ is taken as no richer than at 1000 K and 1 bar, and all else is at 0 K."], "caution": "Some of these results are doubtful; see the notes after them.", "values": {"host_band_gap_eV": 1.18, "stable_charges": null, "transition_levels": [{"charges": "+1/-1", "above_valence_band_eV": null, "below_conduction_band_eV": null}], "formation_energy_with_fermi_level_at_valence_band_top_eV": {"+1": null, "-1": 2.52}, "formation_energy_with_fermi_level_in_mid_gap_eV": null, "growth_for_these_energies": {"favours_the_defect": "most", "chemical_potentials_from_elements_at_0_K_eV": {"Nb": -1.33}, "in_equilibrium_with": ["solid Nb₁₂O₂₉ from the Materials Project"]}, "opposite_growth": {"chemical_potentials_from_elements_at_0_K_eV": {"Nb": -0.74}, "in_equilibrium_with": ["solid Nb₂O₃ (structure by analogy)"], "adds_to_formation_energy_eV": 0.59}}, "structure": {"cell": {"a": 5.692, "b": 4.845, "c": 5.7, "beta": 116.53}, "sites": [["Nb", "4e", 0.2309, 0.0227, 0.2156], ["O", "4e", 0.1242, 0.7281, 0.404], ["O", "4e", 0.4045, 0.1997, 0.6083]], "relaxed_in": "r²SCAN", "starting_structure": "a calculated one from the Open Quantum Materials Database"}, "ground_state": {"method": "r²SCAN", "program": "our DFT code", "energy_above_hull_meV_per_atom": 0, "magnetic_order": "none"}, "notes_on_the_results": {"notes": ["Aligned by the mean electrostatic potential, HSE06's valence-band top lies 0.45 eV below r²SCAN's, and its conduction-band bottom 0.33 eV above r²SCAN's, whose gap is 0.40 eV with the supercell's settings. Unless it is said below, a deep level stays put while those edges move, so its depth changes by that edge's shift.", "The formation energies and levels are from single points in our DFT code with r²SCAN, at the same k-point, on the structures that VASP relaxed: the perfect cell's and the defect's at charges of +1 and −1. The elements' energies are our DFT code's too, as the chemical potentials are. The structures, the spins and the orbitals that decide which states count are VASP's. So are r²SCAN's own gap and band edges above.", "The level (+1/−1) is where those two charges cross, but the charge 0 may be stable between them, since not every starting structure settled in the search for a distortion that traps its electron. The charge of −1 may not be stable at all, since the state at a charge of 0 may lie lower.", "At a charge of +1, its 6 nearest O (at first 1.92 to 2.18 Å away) move by up to 0.3 Å outwards. At a charge of −1, its 6 nearest O (at first 1.92 to 2.18 Å away) move by up to 0.3 Å outwards and 0.1 Å inwards.", "Not every starting structure settled in the search for a distortion that traps an electron at a charge of +1, so a lower state at a charge of 0 may have been missed.", "These further numbers aren't settled. With a calculated band mass of 0.65 free-electron masses, a hydrogen-like model would bind the electron at a charge of 0 by roughly 0.011 eV.", "A separate search, for the crystal's doping limits, found this defect lower, with a formation energy at the valence-band top of 4.46 eV at a charge of −3 (for a charged state, that is VASP's energy plus the two codes' difference in this study). So which charges are stable isn't settled, nor is any level or energy that this undercuts.", "These numbers aren't settled, and are only for information. The charges that came out stable are +1 and −1.", "Another form of this crystal is 1 meV per atom lower, so this one may be unstable to a distortion that this supercell can't hold.", "At one or more charges, the potentials at the distant atoms, on which the correction for the supercell's size is aligned, disagree among themselves. So that correction is unusually uncertain there, and the values that it's likeliest to spoil aren't given.", "The remaining notes are on the crystal's structure and ground state.", "In r²SCAN, a gap as narrow as this crystal's is often half the real one, or less."]}, "run_times": {"this_property": ["Our DFT code, r²SCAN single point, 4 runs: from 7 s (12 atoms, 64 k-points) to 38 s (72 atoms, 1 k-point) on 4 vCPUs, summing to 1.8 min.", "Our DFT code, HSE06 single point with band energies (12 atoms, 126 k-points, bands at 3 k-points): 90 s on 16 vCPUs (AMD EPYC).", "Our DFT code, r²SCAN single point with band energies (12 atoms, 126 k-points, bands at 4 k-points): 9 s on 4 vCPUs (AMD EPYC).", "Our DFT code, r²SCAN DFPT Γ-point phonons, permittivity and Born charges with their ground state (12 atoms, 160 k-points, further k-points of its own for the field's response): 63 s on 16 vCPUs (AMD EPYC).", "pydefect, finite-size charge corrections, 13 runs: 2 to 3 s each on 4 vCPUs (AMD EPYC), summing to 33 s.", "Its runs, timed or not, include those on the perfect crystal, and any on an element, but not those behind its hull of competing phases."]}}